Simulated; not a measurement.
{"formula": "VCoSi", "space_group": "Pnma", "property": "vacancy", "of": {"defect": "Co vacancy", "charge": 0}, "method": {"name": "r²SCAN supercell, relaxed in a fixed cell", "program": "dft", "known_error": "In 25 pure metals the vacancy's energy was 0.3 eV from the measured one on average and up to 1.1 eV off, and five vacancies other than O's in compounds with a gap were 0.2 to 1.1 eV too low; no alloy or metallic compound was checked, and of magnetic compounds only two oxides, whose O vacancies were 0.3 and 0.9 eV too high."}, "notes": ["It is in an antiferromagnetic supercell of 96 atoms that repeats every 11.5 Å.", "In the compound the chemical potential of Co is at most its element's, and wherever it is lower, the vacancy costs less by as much.", "Only the neutral defect was calculated, though in a crystal with a gap a charged one may cost less.", "The remaining notes are on the crystal's structure and ground state.", "r²SCAN can choose the wrong magnetic order, or give one to a crystal that really has none."], "caution": "The crystal's structure or ground state is in some doubt; see the notes after the results.", "structure": {"cell": {"a": 5.911, "b": 3.584, "c": 6.75}, "sites": [["V", "4c", 0.022, 0.25, 0.184], ["Co", "4c", 0.143, 0.25, 0.5623], ["Si", "4c", 0.2673, 0.25, 0.8811]], "relaxed_in": "r²SCAN", "starting_structure": "a measured one from the Crystallography Open Database"}, "values": {"formation_energy_with_its_atom_put_in_its_element_eV": 2.02, "the_same_with_no_atom_moved_eV": 2.32, "element_as": "ferromagnetic fcc Co (space group Fm-3m, lower in r²SCAN than its usual form)", "change_of_net_moment_muB": 1.0}, "ground_state": {"method": "r²SCAN", "program": "dft", "energy_above_hull_meV_per_atom": 0, "magnetic_order": "antiferromagnetic"}, "notes_on_the_results": {"notes": ["Relaxing moves the nearest atoms: 4 Si by 0.03 to 0.16 Å inwards; 2 Co by 0.06 Å outwards; 3 V by under 0.01 Å.", "The crystal's gap in r²SCAN is 0.12 eV, and the vacancy leaves no level deep in it, and no free electrons or holes.", "A learned potential (PET-OMat) gave DFT its first guess, and found no other low minimum by pushing the atoms around this vacancy.", "The remaining notes are on the crystal's structure and ground state.", "Calculated moments can open a gap as narrow as this crystal's in one that is really a metal, as r²SCAN's do in TaSe₂, though a real gap may also be wider."]}, "run_times": {"this_property": ["The learned potential PET-OMat, relaxations of a supercell with a vacancy (95 atoms, 1 defect position): 34 s on 16 vCPUs (Intel Xeon).", "r²SCAN relaxation in a fixed cell, 2 runs (2×2×2 k-mesh, spin-polarised): 97 s (96 atoms, 4 steps) and 1.9 min (95 atoms, 5 steps) on 16 vCPUs (AMD EPYC).", "r²SCAN single point, 4 runs (spin-polarised): from 20 s (12 atoms, 360 k-points) to 4.6 min (95 atoms, 45 k-points) on 16 vCPUs (AMD EPYC), summing to 7.2 min.", "r²SCAN single point (12 atoms, 64 k-points, spin-polarised): 16 s on 4 vCPUs (AMD EPYC).", "Together these used 3.0 vCPU-hours.", "Its runs, timed or not, include those on the perfect crystal, but not any shared ones behind its element's energy."]}}